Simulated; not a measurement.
{"formula": "Rb2CuFe(CN)6", "space_group": "I4/mmm", "property": "electronic permittivity and Born charges", "method": {"name": "HSE06 perturbation theory, with the ions held, on the structure from r²SCAN, in its magnetic order", "program": "dft", "known_error": "In our tests of HSE06 on 15 magnetic insulators, beside four in which it gave no value or didn't finish, the electronic permittivity was typically 6% from the measured one, and no crystal's mean error was much over 10%, except in two compounds of Eu, whose values were 20 and 51% too high."}, "notes": ["The indices and the reflectance, at normal incidence, hold well below the gap and above the vibrations, and the polarisability is by Clausius and Mossotti's relation. A single permittivity is a mean over directions, and the single index and the reflectance follow from the mean electronic permittivity. The principal indices are listed lowest first, and the birefringence is their spread.", "Tensors have x along a and y in the plane of a and b, and a Born tensor is that of the atom at its site's listed position, with a row for each direction of the field. An element's sites are numbered in the structure's order.", "The remaining notes are on the crystal's structure and ground state.", "r²SCAN can choose the wrong magnetic order, or give one to a crystal that really has none."], "caution": "Some of these results are doubtful; see the notes after them.", "structure": {"cell": {"a": 7.061, "c": 10.985}, "sites": [["Rb", "4d", 0, 0.5, 0.25], ["Cu", "2a", 0, 0, 0], ["Fe", "2b", 0, 0, 0.5], ["C", "4e", 0, 0, 0.3286], ["C", "8h", 0.3128, 0.3128, 0], ["N", "4e", 0, 0, 0.2221], ["N", "8h", 0.1961, 0.1961, 0]], "relaxed_in": "r²SCAN", "starting_structure": "a calculated one from the Materials Project"}, "values": {"electronic_permittivity": 2.77, "refractive_index": 1.66, "principal_refractive_indices": [1.63, 1.679, 1.679], "birefringence": 0.049, "reflectance_below_the_gap": 0.062, "electronic_polarisability_Å3_per_formula_unit": 24.2, "electronic_permittivity_tensor": [[2.82, 0, 0], [0, 2.82, 0], [0, 0, 2.66]], "born_charges_e": [{"site": "Rb", "mean": 1.24, "tensor": [[1.24, 0, 0], [0, 1.24, 0], [0, 0, 1.23]]}, {"site": "Cu", "mean": 2.39, "tensor": [[2.43, 0, 0], [0, 2.43, 0], [0, 0, 2.31]]}, {"site": "Fe", "mean": -2.33, "tensor": [[-2.43, 0, 0], [0, -2.43, 0], [0, 0, -2.15]]}, {"site": "C1", "mean": 0.64, "tensor": [[0.17, 0, 0], [0, 0.17, 0], [0, 0, 1.57]]}, {"site": "C2", "mean": 0.84, "tensor": [[1.15, 0.89, 0], [0.89, 1.15, 0], [0, 0, 0.23]]}, {"site": "N1", "mean": -1.18, "tensor": [[-0.74, 0, 0], [0, -0.74, 0], [0, 0, -2.05]]}, {"site": "N2", "mean": -1.21, "tensor": [[-1.49, -0.88, 0], [-0.88, -1.49, 0], [0, 0, -0.64]]}]}, "ground_state": {"method": "r²SCAN", "program": "dft", "energy_above_hull_meV_per_atom": 141, "magnetic_order": "ferromagnetic", "kind_of_order_is_decided_in_this_method": false}, "notes_on_the_results": {"notes": ["Where the gap without exact exchange is narrow or closed, as it is here, HSE06's electronic permittivity can be far off.", "The structure's stability wasn't tested in HSE06. In r²SCAN a vibration at Γ is imaginary, at 68i cm⁻¹.", "The remaining notes are on the crystal's structure and ground state.", "The crystal's relaxation began in space group Fm-3m with 16 atoms in the primitive cell, and didn't keep that symmetry.", "The magnetic order is undecided, since the lowest states are too close to rank with confidence.", "Without a U, the gap in r²SCAN of a compound with moments on an open d shell can be several times too narrow."]}, "run_times": {"this_property": ["HSE06 single point (16 atoms, 3×3×3 k-mesh, spin-polarised): 38 s on 16 vCPUs (Intel Xeon).", "HSE06 DFPT permittivity and Born charges with their ground state (16 atoms, 3×3×3 k-mesh, further k-points of its own for the field's response, spin-polarised): 3.4 min on 32 vCPUs (Intel Xeon).", "Together these used 2.0 vCPU-hours."]}}